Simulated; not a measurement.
{"formula": "Sc4MgC2Sb", "space_group": "P-6m2", "property": "Mössbauer parameters", "of": {"nucleus": "121Sb"}, "method": {"name": "r²SCAN", "program": "dft", "known_error": "In our tests its isomer shifts missed 16 measured ones by 0.5 mm/s on average, and its quadrupole couplings missed 83 measured ones of various elements, three of them Sb's, by 10% in the median."}, "notes": ["The parameters are for atoms at rest. Velocities are for the γ ray of 37.13 keV. The coupling is eQVzz, for the ground level's tabulated quadrupole moment Q of −543 mb (Stone, IAEA, INDC(NDS)-0833, 2021).", "The hyperfine field rests on the calculated magnetic order, leaves out its orbital and dipolar parts, and isn't given as a value. At Sb in Pd₂MnSb it was 15% too large (Phys. Rev. C 13, OSTI 7362589).", "The isomer shift is against InSb, from the density at the nucleus by a straight line that is fitted to the measured shifts of 16 sites. In our tests that line put InSb itself at +0.47 mm/s, and not at zero. How well it ranks similar crystals hasn't been tested.", "Spin–orbit coupling is left out, which can move the gradients at and beside Sb. In our tests it moved some heavy elements' by next to nothing, and Bi's in Bi₂Se₃ by over half.", "The gradients are those of the magnetic state, whose order, uneven filling of the orbitals or slight distortion can give a site a gradient or an asymmetry that the structure's symmetry forbids."], "caution": "The crystal's structure or ground state is in some doubt; see the notes after the results.", "structure": {"cell": {"a": 3.37, "c": 15.26}, "sites": [["Sc", "2g", 0, 0, 0.3431], ["Sc", "2h", "1/3", "2/3", 0.1847], ["Mg", "1a", 0, 0, 0], ["C", "2i", "2/3", "1/3", 0.2652], ["Sb", "1d", "1/3", "2/3", 0.5]], "relaxed_in": "r²SCAN", "starting_structure": "a calculated one from the Open Quantum Materials Database"}, "values": {"sites": {"Sb": {"isomer_shift_mm_per_s": -0.71, "quadrupole_coupling_mm_per_s": 15.26, "Vzz_1e21_V_per_m2": -34.8, "asymmetry": 0, "Vzz_axis": "along c", "contact_hyperfine_field_T": null}}}, "ground_state": {"method": "r²SCAN", "program": "dft", "energy_above_hull_meV_per_atom": 63, "magnetic_order": "antiferromagnetic"}, "notes_on_the_results": {"notes": ["At Sb the calculation gives a contact hyperfine field of zero.", "By Löwdin's projections, Sb's valence shell holds 1.69 s and 3.67 p electrons, of which the p orbital along the axis of Vzz holds 1.47 electrons, and the two across it 1.10 each on average. These counts move charge from anions to cations, so they compare only between sites with like neighbours, and to about 0.03 electron. In our tests such counts followed large changes of a gradient, but not always those of about 10%. In a few test crystals an s electron was worth about −19 mm/s of shift, and a p electron +1.", "The remaining notes are on the crystal's structure and ground state.", "Only some starts reach its moments, and DFT often gives such a metal moments that the real one lacks, so this one's may not be real."]}, "run_times": {"this_property": ["r²SCAN single point with electric field gradients, 2 runs (8 atoms, spin-polarised): 43 s (1,805 k-points) and 1.9 min (3,456 k-points) on 16 vCPUs (AMD EPYC).", "r²SCAN single point (8 atoms, 900 k-points, spin-polarised): 40 s on 16 vCPUs (Intel Xeon).", "Together these used 52 vCPU-minutes."]}}